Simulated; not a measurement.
{"formula": "TiIr2Be", "space_group": "Fm-3m", "property": "relaxed structure and formation energy", "method": {"name": "r²SCAN", "program": "our DFT code", "known_error": "On alloys and other crystals with few anions or none in our tests, it missed measured formation enthalpies by 0.05 eV per atom and volumes by 1.5% on average. Its competing phases and elements may have used any of our builds. Put on one zero, their energies agreed within 0.13 meV per atom in nine of ten, but about one magnetic run in fifty ended in another state."}, "notes": ["A learned potential took the relaxation's first steps, and DFT finished it. No distortion of lower symmetry was looked for, except any that an order of spins or orbitals brings, so the crystal may be unstable against one.", "The values with spin–orbit coupling rest on a further run, with no atom moved. All the others leave it out. In our tests on six compounds, our DFT code and VASP differed by 0.01 eV per atom on average in the coupling's effect on the formation energy.", "The hull is built from a list of measured and predicted phases of these elements, in the same method. Most of those were relaxed by a learned potential and then loosely by DFT, which in a few left the potential's cell as it was.", "In our tests the cohesive energies of 22 transition metals missed by 0.4 eV per atom on average, and a compound carries its elements' errors in proportion.", "The formation energy is relative to ω-Ti (lower in r²SCAN than its usual form), fcc Ir and hcp Be.", "Our list of phases has no other structure of this formula, so none was compared.", "The relaxed crystal is itself among the listed phases, one from the Materials Project."], "caution": "Some of these results are doubtful; see the notes after them.", "structure": {"cell": {"a": 5.919}, "sites": [["Ti", "4a", 0, 0, 0], ["Ir", "8c", 0.25, 0.25, 0.25], ["Be", "4b", 0.5, 0.5, 0.5]], "relaxed_in": "r²SCAN", "before_relaxation": {"source": "a calculated one from the Open Quantum Materials Database", "space_group": "Fm-3m", "cell": {"a": 5.949}, "sites": [["Ti", "4a", 0, 0, 0], ["Ir", "8c", 0.25, 0.25, 0.25], ["Be", "4b", 0.5, 0.5, 0.5]]}}, "values": {"formation_energy_eV_per_atom": -0.891, "energy_above_hull_meV_per_atom": 0, "cohesive_energy_eV_per_atom": 6.57, "band_gap_eV": 0.0, "states_at_fermi_level_per_eV_per_atom": 0.018, "unenhanced_sommerfeld_coefficient_mJ_per_K2_per_mol_of_atoms": 0.04, "density_g_per_cm3": 14.13, "volume_Å3_per_atom": 12.96, "magnetic_order": "none", "formation_energy_with_spin_orbit_eV_per_atom": -0.872, "band_gap_with_spin_orbit_eV": 0.0, "states_at_fermi_level_with_spin_orbit_per_eV_per_atom": 0.03, "dimensions_of_bonding": 3, "is_polar": false, "nearest_neighbours_Å": {"Ir–Be": 2.56, "Ti–Ir": 2.56}, "neighbours": {"Ti": "8 Ir at 2.56 Å and 6 Be at 2.96 Å", "Ir": "4 Be at 2.56 Å, 4 Ti at 2.56 Å and 6 Ir at 2.96 Å", "Be": "8 Ir at 2.56 Å and 6 Ti at 2.96 Å"}, "lowest_mixture_of_other_formulas": [{"formula": "TiIr3Be2", "space_group": "Cmmm", "share_of_atoms": 0.75, "formation_energy_eV_per_atom": -0.811, "structure_is_by_analogy": true}, {"formula": "TiIr", "space_group": "Cmmm", "share_of_atoms": 0.25, "formation_energy_eV_per_atom": -0.957, "structure_is_from": "OQMD"}], "energy_above_that_mixture_meV_per_atom": -43}, "notes_on_the_results": {"notes": ["The states at the Fermi level are averaged over about 0.1 eV. The mesh of k-points doesn't resolve so few, so they and the Sommerfeld coefficient are only rough.", "No lower state came from starting with parallel spins.", "Any gap is under 0.05 eV, as the valence and conduction bands touch or nearly do.", "With spin–orbit coupling it has no gap, as the valence and conduction bands overlap by at least 0.11 eV. Without it there is none, as they overlap by at least 0.02 eV. The two overlaps come from different k-points, so a change in them needn't all be the coupling's.", "Its bands, in r²SCAN, touch or overlap only slightly, and that functional can close a real gap."]}, "run_times": {"relaxation_and_ground_state": ["The learned potential PET-MAD, first guess at the structure, which DFT may not use (4 atoms): 16 s on 4 vCPUs (AMD EPYC).", "Our DFT code, r²SCAN single point, 4 runs (4 atoms): from 5 s (6×6×6 k-mesh, spin-polarised) to 6 s (9×9×9 k-mesh, spin-polarised, light settings) on 4 vCPUs (Intel Xeon), summing to 22 s.", "Our DFT code, r²SCAN relaxation, 2 runs (4 atoms, 4 steps): 7 s (9×9×9 k-mesh) and 14 s (16×16×16 k-mesh) on 4 vCPUs (Intel Xeon).", "Our DFT code, r²SCAN single point with band energies, 3 runs (4 atoms, 1,024 k-points): from 4 s (bands at 145 k-points) to 10 s (bands at 413 k-points) on 4 vCPUs (Intel Xeon), summing to 19 s.", "Our DFT code, r²SCAN single point with density of states (4 atoms, 14×14×14 k-mesh): 5 s on 4 vCPUs (Intel Xeon).", "Our DFT code, r²SCAN+SOC single point with density of states (4 atoms, 14×14×14 k-mesh): 10 s on 16 vCPUs (Intel Xeon).", "Our DFT code, r²SCAN+SOC single point with band energies (4 atoms, 14×14×14 k-mesh, bands at 8 k-points): 12 s on 4 vCPUs (Intel Xeon).", "Together these used 9.0 vCPU-minutes."]}}